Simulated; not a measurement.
{"formula": "SrCeCuS4", "space_group": "P2_1/m", "property": "band gap", "method": {"name": "HSE06, without phonons or spin–orbit coupling", "program": "dft", "known_error": "In our tests HSE06 closed several narrow gaps, of up to 0.3 eV, and an optical one of 0.75 eV. A zero can also be false where the real crystal has a lower symmetry."}, "notes": ["The calculation keeps the crystal's symmetry, so it could miss a gap that needs orbitals or charges to order, or atoms to pair.", "The remaining notes are on the crystal's structure and ground state.", "r²SCAN leaves the 4f electron of trivalent Ce at the Fermi level, which can make an insulator a metal. A partly filled 4f shell has several states in r²SCAN, and a calculation can end in one that is up to 0.1 eV per atom above the lowest."], "caution": "Some of these results are doubtful; see the notes after them.", "structure": {"cell": {"a": 6.793, "b": 5.611, "c": 8.334, "beta": 107.2}, "sites": [["Sr", "2e", 0.2294, 0.25, 0.4362], ["Ce", "2e", 0.233, 0.25, 0.9359], ["Cu", "2e", 0.742, 0.25, 0.8144], ["S", "2e", 0.922, 0.25, 0.0888], ["S", "2e", 0.9357, 0.25, 0.6356], ["S", "4f", 0.4845, 0.5159, 0.766]], "relaxed_in": "r²SCAN", "starting_structure": "a calculated one from the Alexandria database"}, "values": {"band_gap_eV": 0.0}, "ground_state": {"method": "r²SCAN", "program": "dft", "energy_above_hull_meV_per_atom": 24, "band_gap_eV": 0.0, "magnetic_order": "ferromagnetic", "kind_of_order_is_decided_in_this_method": false}, "notes_on_the_results": {"notes": ["HSE06 loses the moments that r²SCAN has, so its result is for a state without any.", "The remaining notes are on the crystal's structure and ground state.", "The magnetic order is undecided, since the lowest states are too close to rank with confidence. DFT often gives a metal weak moments that the real one lacks, so this one's may not be real."]}, "run_times": {"this_property": ["HSE06 single point with band energies (14 atoms, 48 k-points, bands at 9 k-points): 6.5 min on 16 vCPUs (Intel Xeon).", "HSE06 single point (14 atoms, 48 k-points): 1.9 min on 16 vCPUs (Intel Xeon).", "Together these used 2.2 vCPU-hours."]}}